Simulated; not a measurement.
{"property": "adsorption energy", "adsorbate": "ZnEt2", "adsorbate_name": "diethylzinc", "adsorbate_formula": "C4H10Zn", "surface": "a free monolayer of WSe₂", "series": ["Adsorption of ZnEt2 on layered materials, changing the material"], "definition": "The energy of the slab with one adsorbate, less those of the relaxed clean slab and the free adsorbate, so that a negative one means binding. It has no zero-point, thermal or spin–orbit term.", "method": "Plane-wave PAW DFT, with a dipole correction and Gaussian smearing of 0.01 eV, extrapolated to none. r²SCAN+rVV10 relaxed the slabs at a cutoff of 570 eV with a shifted 2×2 mesh. rev-vdW-DF2, RPBE-D3, HSE06-D3 and ωB97M-V are self-consistent single points on those structures, at 510 eV (570 for ωB97M-V). D3 is the dftd3 library's, with zero damping for RPBE and Becke–Johnson damping for HSE06. The free adsorbate is in a box, at Γ, relaxed from a conformer that the learned potential OrbMol chose. The DFT code's cutoffs are the middle of a smooth edge, and its single points have its search for lower electronic states. The slab's runs have no spin, and that with the adsorbate was tested for a magnetic state.", "slab": "The sheet has the bulk crystal's lattice, and one atom is held so that it can't drift. Its cell has 32 Se and 16 W, and one adsorbate on one side, which is 0.66 per nm².", "search": "The learned potential PET-MAD with D3 and another learned potential proposed poses from 240 starts and 48 further moves. DFT took a few steps in 10 trials, and went on to relax 4. The search was for the whole molecule, and didn't look for its reactions, whose products may lie much lower. Starts were put in contact, so a barrier may lie between the gas and a structure here.", "known_errors": "Against 9 measured energies of hydrocarbons, N₂ and CO on graphite or graphene, r²SCAN+rVV10 passed our check. It missed them by 0.01 eV on average (3% of their mean), and changes between like cases by 0.02 eV (7%). The other methods' errors in the energies were 6% in rev-vdW-DF2 and 6% in RPBE-D3. None of those adsorbates had Zn, so this case counts as unchecked. In 76 adsorptions of molecules on silicon and, less often, its oxide and nitride, mostly weak ones, the mean differences from our values corrected to CCSD(T) were 8% (0.05 eV) for r²SCAN+rVV10, 10% for rev-vdW-DF2, 12% for ωB97M-V, 15% for RPBE-D3 and 17% for HSE06-D3. In 70 random cases, two searches that were at least as thorough as this one differed by over 0.05 eV in five (by up to 1.2 eV, or about 50%), and in a sixth only one of them found a minimum with the molecule whole. So a lower structure is missed in a few per cent or more. In 25 cases, 1.3 to 2 times the area moved the energy by 0.02 eV on average (1%), and 0.19 at most. In 27 cases on nine crystalline faces, a slab half as thick again moved it by 0.01 eV on average (1%) and 0.08 at most, but on rutile TiO₂(110) the thickness moved it by up to 0.3 eV (12%).", "adsorption_energy_eV": {"r²SCAN+rVV10": -0.51, "rev-vdW-DF2": -0.45, "RPBE-D3": -0.65, "HSE06-D3": -0.79, "ωB97M-V": -0.6}, "agreement": "The 5 functionals agree on the sign. They span 0.34 eV, or 67% of r²SCAN+rVV10's value.", "log10_of_the_desorption_rate_per_s": {"about": "Only an estimate, which takes the binding energy for the barrier. Its prefactor of 1e16 per second is assumed, and could be off by two or three powers of ten. Each 0.1 eV of error in the energy is about another, and r²SCAN+rVV10 mostly binds too strongly, so the true rate is probably higher, and may lie outside the range. A reaction may come first.", "150 °C": {"r²SCAN+rVV10": 10, "range_over_the_functionals": [7, 11]}, "300 °C": {"r²SCAN+rVV10": 12, "range_over_the_functionals": [9, 12]}}, "in_r²SCAN+rVV10": {"geometry": {"about": "A bond here is a distance within 0.4 Å of the sum of two covalent radii, or 0.3 Å with H.", "binding": "No atom of it is within bonding distance of the surface, and it has no ordinary hydrogen bond.", "pair_that_comes_nearest_to_a_bond_ang": {"adsorbate Zn to surface Se": 3.65}, "height_of_its_lowest_Zn_over_the_outermost_Se_ang": 3.27, "largest_move_in_the_slab_but_for_H_ang": {"Se": 0.01}, "shortest_distance_to_its_periodic_images_ang": 6.65}, "parts_of_the_energy_eV": {"straining_the_slab": 0.0, "straining_the_adsorbate": 0.01, "joining_the_two_in_those_shapes": -0.52}, "rVV10's_term_within_the_whole_eV": -0.36, "bader_charges_e": {"net_on_the_adsorbate's_atoms": -0.02}, "dipole_of_the_free_adsorbate_debye": 0.04, "shift_of_the_vacuum_level_on_adsorption_eV": -0.03, "structure": {"about": "In Å, from the slab's nearest atom, with z along the outward normal.", "cell_ang": [[13.2, 0.0, 0.0], [-6.6, 11.431, 0.0], [0.0, 0.0, 27.0]], "adsorbate": ["Zn 0.03 -2.88 3.27", "C 2.87 -3.55 3.48", "C 1.48 -4.17 3.35", "H 3.66 -4.31 3.47", "H 3.09 -2.86 2.66", "H 2.98 -2.98 4.40", "H 1.29 -4.84 4.19", "H 1.43 -4.81 2.46", "C -2.80 -2.16 3.49", "C -1.39 -1.57 3.37", "H -3.57 -1.38 3.52", "H -3.05 -2.80 2.64", "H -2.92 -2.76 4.39", "H -1.33 -0.91 2.50", "H -1.19 -0.92 4.23"], "nearest_atoms_of_the_slab": ["Se 0.00 0.00 0.00", "Se -0.01 -5.72 0.00", "Se -1.65 -2.87 0.00", "Se 1.64 -2.85 0.00", "Se 3.29 -5.71 0.01", "Se 4.95 -2.86 0.01", "Se -4.95 -2.86 0.01", "Se -3.30 0.00 0.01", "Se 3.29 0.00 0.00", "Se -3.30 -5.72 0.00"]}}, "orbital_levels_from_the_vacuum_eV": {"about": "A thin slab's edges differ from a thick crystal's, and may be those of either face. An empty level within 1.2 eV of the vacuum is left out.", "r²SCAN+rVV10": {"clean_slab_over_the_whole_zone": {"highest_filled": -5.35, "lowest_empty": -3.65}, "free_adsorbate": {"highest_filled": -5.64}, "clean_slab_on_the_mesh": {"highest_filled": -5.4, "lowest_empty": -3.58}, "with_the_adsorbate_on_the_mesh": {"highest_filled": -5.37, "lowest_empty": -3.54, "shares_of_those_on_the_adsorbate": [0.0, 0.0]}}, "HSE06": {"clean_slab_over_the_whole_zone": {"highest_filled": -5.48, "lowest_empty": -3.44}, "free_adsorbate": {"highest_filled": -6.17}, "clean_slab_on_the_mesh": {"highest_filled": -5.54, "lowest_empty": -3.36}, "with_the_adsorbate_on_the_mesh": {"highest_filled": -5.52, "lowest_empty": -3.34, "shares_of_those_on_the_adsorbate": [0.0, 0.0]}}}, "runs_below": "They are those on the slab with its adsorbate, and any that ran out of memory. The references' had like inputs, and are left out with their warnings. The first steps were stopped after six on purpose, which the DFT code can call a failure.", "run_times": ["run in the DFT code that needed more memory: 34 s on 8 vCPUs (AMD EPYC).", "relaxations with a learned potential, and not DFT (63 atoms): 46 s on one shared H100.", "search for poses with the learned potential PET-MAD-S 1.6.0 and D3 (63 atoms): 471 s on 16 vCPUs (Intel Xeon).", "r²SCAN+rVV10 first steps from several poses in the DFT code, 3 runs (63 atoms): 583 to 2,109 s each on 8 vCPUs (AMD EPYC, Intel Xeon).", "r²SCAN+rVV10 relaxation, 3 runs (63 atoms): 125 to 445 s each on 8 vCPUs (AMD EPYC).", "r²SCAN+rVV10 single point, 2 runs (63 atoms): 679 to 757 s each on 16 vCPUs (AMD EPYC).", "rev-vdW-DF2 and RPBE single points (63 atoms): 127 s on 8 vCPUs (AMD EPYC).", "HSE06 single point (63 atoms): 26 s on one H200.", "ωB97M-V single point (63 atoms): 74 s on one H200."]}